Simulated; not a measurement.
{"series": "CH3C(CH2)NCCH2*, on the clean faces of conductors", "what_changes": "the face", "about": "These values are gathered from the members' own records, and the series may have further members that aren't given here. A pair of members is compared in the methods that have both. The methods disagree on it if two put it in opposite orders, each by more than any stated margin, and it's otherwise too close to tell if one is within that margin. Signs are counted likewise. A percentage is null where the mean size is within the margin. Agreement between methods doesn't show that they're right.", "quantities": [{"quantity": "the energy of CH3C(CH2)NCCH2(g) → CH3C(CH2)NCCH2*, in eV", "methods_and_checks": ["Plane-wave PAW DFT. rev-vdW-DF2 made the structures and vibrations, from starts that learned potentials proposed, and r²SCAN+rVV10, optB88-vdW and RPBE are single points on those structures. optB88-vdW is close kin to rev-vdW-DF2, so their agreement shows little, and RPBE has no dispersion, so it binds large fragments too weakly. A star marks what is adsorbed. Each fragment is alone in its cell on a clean face, where a film that grows is crowded and rough. Energies are electronic, with no zero-point energy unless they say so. Against 9 binding energies of H, O and small molecules on Ru, Rh and Ir, derived from measurements, the mean absolute error was 0.33 eV (29% of the mean size) in rev-vdW-DF2, 0.49 (43%) in r²SCAN+rVV10, 0.33 (29%) in optB88-vdW and 0.29 (25%) in RPBE. In rev-vdW-DF2, all of them were too strong. RPBE's error is mostly that of NH₃ and two alkanes, which it binds too weakly or not at all. In rev-vdW-DF2, 7 differences between them of over 0.2 eV (0.61 on average) were 25% off, and 100% had the right sign. So rev-vdW-DF2 missed our pass mark (0.2 eV and 25%, with differences under 50% off and 85% right in sign). Trends between faces are barely tested. No measured case had a halogen, a precursor or a large ligand, or was on Mo or a compound."], "members": [{"member": "CoSi₂(111)", "rev-vdW-DF2": -2.35, "r²SCAN+rVV10": -2.73, "optB88-vdW": -2.29, "RPBE": -1.19}, {"member": "NiSi₂(111)", "rev-vdW-DF2": -2.42, "r²SCAN+rVV10": -2.76, "optB88-vdW": -2.41, "RPBE": -1.18}], "agreement": {"margin": 0.05, "all methods but RPBE": {"on_each_member's_sign": {"agree": 2, "disagree": 0}, "on_each_pair's_order": {"agree": 0, "disagree": 0, "too_close_to_tell": 1}}, "all methods": {"on_each_member's_sign": {"agree": 2, "disagree": 0}, "on_each_pair's_order": {"agree": 0, "disagree": 0, "too_close_to_tell": 1}}, "r²SCAN+rVV10 against rev-vdW-DF2": {"on_each_member's_sign": {"agree": 2, "disagree": 0}, "on_each_pair's_order": {"agree": 0, "disagree": 0, "too_close_to_tell": 1}, "mean_difference": -0.36, "mean_absolute_difference_as_percent_of_the_mean_size": 15.1, "mean_absolute_difference_in_changes_between_members_as_percent_of_their_mean_size": 57.1}, "optB88-vdW against rev-vdW-DF2": {"on_each_member's_sign": {"agree": 2, "disagree": 0}, "on_each_pair's_order": {"agree": 1, "disagree": 0}, "mean_difference": 0.035, "mean_absolute_difference_as_percent_of_the_mean_size": 1.5, "mean_absolute_difference_in_changes_between_members_as_percent_of_their_mean_size": 71.4}, "RPBE against rev-vdW-DF2": {"on_each_member's_sign": {"agree": 2, "disagree": 0}, "on_each_pair's_order": {"agree": 0, "disagree": 0, "too_close_to_tell": 1}, "mean_difference": 1.2, "mean_absolute_difference_as_percent_of_the_mean_size": 50.3, "mean_absolute_difference_in_changes_between_members_as_percent_of_their_mean_size": 114.3}}}]}